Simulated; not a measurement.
{"formula": "Pt4Si", "space_group": "I4/m", "property": "plasma frequency and Fermi velocity", "method": {"name": "r²SCAN", "program": "The DFT code and BoltzTraP2 26.3.1", "known_error": "In our tests on 28 metals, its plasma frequencies missed the measured ones by 13% in the median and were mostly too high, most of all in the magnets Fe and FeSn, at 1.7 and 2.6 times the measured."}, "notes": ["BoltzTraP2 interpolated the bands from 404 irreducible k-points. The sums over the Fermi surface are at 300 K, without spin–orbit coupling. The plasma frequency is Drude's, unscreened. All electrons are taken to have one mean free path λ, which isn't calculated. Correlations that make electrons heavier are left out."], "values": {"plasma_frequency_eV": 5.89, "rms_fermi_velocity_1e5_m_per_s": 6.5, "resistivity_times_mean_free_path_1e-16_ohm_m2": 9.76, "lowest_plasma_frequency_eV": 5.14, "highest_plasma_frequency_eV": 7.16, "resistivity_times_mean_free_path_along_best_axis_1e-16_ohm_m2": 6.67, "resistivity_times_mean_free_path_along_worst_axis_1e-16_ohm_m2": 12.7}, "structure": {"cell": {"a": 7.292, "c": 2.79}, "sites": [["Pt", "8h", 0.2291, 0.4308, 0], ["Si", "2a", 0, 0, 0]], "relaxed_in": "r²SCAN", "starting_structure": "a calculated one from the Alexandria database"}, "ground_state": {"method": "r²SCAN", "program": "dft", "energy_above_hull_meV_per_atom": 114, "magnetic_order": "none"}, "notes_on_the_results": {"notes": ["The plasma frequency is 5.14 eV in the ab plane and 7.16 along c, with a root mean square of 5.89. On their own k-mesh, these sums have 0.47 states per eV and atom at the Fermi level.", "The resistivity times λ is 12.7 × 10⁻¹⁶ Ω m² in the ab plane and 6.67 along c, with a harmonic mean of 9.76."]}, "run_times": {"this_property": ["r²SCAN single point with band energies, 3 runs (5 atoms, 648 k-points): from 10 s (bands at 143 k-points) to 14 s (bands at 320 k-points) on 4 vCPUs (AMD EPYC), summing to 37 s.", "BoltzTraP2, band interpolation and Boltzmann transport, 2 runs (5 atoms, 8 bands): 14 s (143 irreducible k-points) and 15 s (404 irreducible k-points) on 4 vCPUs (Intel Xeon).", "Together these used 4.4 vCPU-minutes."]}}